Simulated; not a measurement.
{"formula": "BaMg2Au", "space_group": "Cmcm", "property": "plasma frequency and Fermi velocity", "method": {"name": "r²SCAN", "program": "The DFT code and BoltzTraP2 26.3.1", "known_error": "In our tests on 28 metals, its plasma frequencies missed the measured ones by 13% in the median and were mostly too high, most of all in the magnets Fe and FeSn, at 1.7 and 2.6 times the measured."}, "notes": ["BoltzTraP2 interpolated the bands from 2739 irreducible k-points. The sums over the Fermi surface are at 300 K, without spin–orbit coupling. The plasma frequency is Drude's, unscreened. All electrons are taken to have one mean free path λ, which isn't calculated. Correlations that make electrons heavier are left out."], "values": {"plasma_frequency_eV": 3.3, "rms_fermi_velocity_1e5_m_per_s": 4.41, "resistivity_times_mean_free_path_1e-16_ohm_m2": 22.5, "lowest_plasma_frequency_eV": 2.51, "highest_plasma_frequency_eV": 4.06, "resistivity_times_mean_free_path_along_best_axis_1e-16_ohm_m2": 15.3, "resistivity_times_mean_free_path_along_worst_axis_1e-16_ohm_m2": 34.9}, "structure": {"cell": {"a": 4.515, "b": 11.964, "c": 8.431}, "sites": [["Ba", "4c", 0, 0.0481, 0.25], ["Mg", "8f", 0, 0.3264, 0.0611], ["Au", "4c", 0, 0.7716, 0.25]], "relaxed_in": "r²SCAN", "starting_structure": "a calculated one from the Open Quantum Materials Database"}, "ground_state": {"method": "r²SCAN", "program": "dft", "energy_above_hull_meV_per_atom": 0, "magnetic_order": "none"}, "notes_on_the_results": {"notes": ["The plasma frequency is 4.06 eV along a, 3.14 along c and 2.51 along b, with a root mean square of 3.30. On their own k-mesh, these sums have 0.61 states per eV and atom at the Fermi level.", "The resistivity times λ is 15.3 × 10⁻¹⁶ Ω m² along a, 25.5 along c and 34.9 along b, with a harmonic mean of 22.5."]}, "run_times": {"this_property": ["r²SCAN single point with band energies (8 atoms, 240 k-points, bands at 70 k-points): 23 s on 4 vCPUs (AMD EPYC).", "r²SCAN single point with band energies, 9 runs (8 atoms, 240 k-points): from 10 s (bands at 172 k-points) to 25 s (bands at 1,369 k-points) on 16 vCPUs (AMD EPYC), summing to 2.3 min.", "BoltzTraP2, band interpolation and Boltzmann transport, 5 runs (8 atoms, 6 bands): from 6 s (70 irreducible k-points) to 49 s (2,739 irreducible k-points) on 4 vCPUs (AMD EPYC), summing to 80 s.", "Together these used 44 vCPU-minutes."]}}